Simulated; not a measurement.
{"formula": "YGaSi", "space_group": "Imma", "property": "optical response and colour of a metal", "method": {"name": "r²SCAN", "program": "dft", "known_error": "In our tests on 21 metals, its reflectance near 633 nm missed the measured one by 4 percentage points in the median, but by 19 to 28 in copper, TiN and AuAl₂, and in an earlier test by 38 in VN."}, "notes": ["The spectrum is that of independent particles, without local fields or spin–orbit coupling. The free electrons' damping isn't calculated, but taken as 0.1 eV. The transitions between bands are smeared by 0.1 eV, and their lifetimes, which would smooth peaks and dips, are left out.", "A reflectance is a flat surface's at normal incidence, and the colour is that of its mirror reflection in daylight. They and ε are means over polarisations. The film is free-standing and has that mean ε, and the sunlight is AM1.5G. The sphere is far smaller than the wavelength, and a value for a range is a mean over photon energy.", "The lowest plasmon is taken as the first energy at which ε₁ rises through zero with an ε₂ under 2, or under 5 if that zero is sharp. The strongest peak of energy loss can lie far higher. Over 8 eV ε₁ often grazes zero, so the plasmon can be many eV wide, and another zero could have counted. Its energy hasn't been tested against measurement."], "structure": {"cell": {"a": 4.116, "b": 4.138, "c": 13.954}, "sites": [["Y", "4e", 0, 0.25, 0.1315], ["Ga", "4e", 0, 0.25, 0.5416], ["Si", "4e", 0, 0.25, 0.7096]], "relaxed_in": "r²SCAN", "starting_structure": "a calculated one from the Alexandria database"}, "values": {"unscreened_plasma_energy_of_free_electrons_eV": 3.08, "least_unscreened_plasma_energy_over_polarisations_eV": 2.8, "polarisation_of_plasmon_and_onset": "along a", "lowest_plasmon_eV": 15.04, "interband_onset_eV": null, "reflectance_percent": {"450 nm": 52, "550 nm": 54, "633 nm": 53, "650 nm": 54}, "permittivity_at_633_nm": {"ε1": 1.2, "ε2": 20}, "interband_ε2": {"0.5 eV": 55, "0.75 eV": 44, "1 eV": 39, "1.25 eV": 33, "1.5 eV": 31, "2 eV": 20, "3 eV": 15, "5 eV": 9.3}, "colour_CIELAB": {"L*": 78, "a*": -1, "b*": 1, "C*": 2}, "sunlight_absorbed_by_an_opaque_piece_percent": 43, "daylight_through_a_10_nm_film_percent": 22, "width_of_hyperbolic_range_eV": 0.0, "absorption_of_a_small_sphere_in_water_um2_per_um3": {"400 to 700 nm": 14, "700 to 1350 nm": 4.5}, "mean_interband_ε2_from_800_to_2500_nm": 39}, "ground_state": {"method": "r²SCAN", "program": "dft", "energy_above_hull_meV_per_atom": 0, "magnetic_order": "none"}, "notes_on_the_results": {"notes": ["The free electrons' plasma energy is 3.08 eV (3.5 along a, 2.8 along b and 2.9 along c). The plasmon is given for light polarised along a, where the crystal conducts best. That polarisation's ε₁ first rises through zero at 0.65 eV, but with an ε₂ of 62 that is too damped to count as a plasmon. The lowest zero that is sharp, or has little loss, is the plasmon at 15.04 eV.", "For light polarised along a, the ε₂ of the transitions between bands is already over 1 at 0.3 eV, the lowest energy that is looked at, so no onset is given. A clear window, in which it stays under 1 just above the plasmon, is looked for only where the plasmon lies under 5 eV.", "At 633 nm, by axis, ε is −4.6 + 21i along a, 2.0 + 19i along b and 6.3 + 19i along c. Depending on the polarisation, it reflects 59% along a, 51% along b and 48% along c, a contrast of 11 points.", "The absorption of a small sphere of it in water has no strong, clear peak between 0.5 and 5 eV, but rises to 57 μm² per μm³ by 5 eV. The sphere's plasmon needs ε₁ near −3.5 and a small ε₂.", "From 0.89 eV to 3.23 eV, ε₁ is negative for one polarisation and positive for another, and that is the widest of several such stretches. But to count as hyperbolic it has to be larger in size than ε₂ in both, and no such range is 0.05 eV wide. Within that stretch it comes nearest at 1.88 eV, where ε is −5.8 + 22i along a, 1.4 + 20i along b and 4.8 + 19i along c.", "The remaining notes are on the crystal's structure and ground state.", "The crystal's relaxation began in space group C2/m with 6 atoms in the primitive cell, and ended within 0.03 Å of the higher symmetry of space group Imma."]}, "run_times": {"this_property": ["r²SCAN single point with independent-particle optics (6 atoms, 504 k-points, 252-point k-mesh for the optics, 74 bands, k·p interpolation between the k-points): 53 s on 4 vCPUs (AMD EPYC)."]}}